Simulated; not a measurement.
{"formula": "Sc10In3Te3", "space_group": "P-62m", "property": "electric field gradients and quadrupole couplings", "method": {"name": "r²SCAN", "program": "dft", "known_error": "In our tests on 74 crystals, none a known magnet or with a U, 83 quadrupole couplings lay typically 10% from the measured ones, but small ones can be far off, and in four salts with nearly degenerate d orbitals Fe's Mössbauer splittings were mostly 1.6 to 3 times too large."}, "notes": ["The gradients are for atoms at rest. Vzz is the tensor's principal value of largest size. A coupling is the size of eQVzz/h, for the isotope's tabulated quadrupole moment Q (Stone, IAEA, INDC(NDS)-0833, 2021). A site's number counts its element's sites in the structure's order.", "Spin–orbit coupling is left out, which can move the gradients at and beside In and Te. In our tests it moved some heavy elements' by next to nothing, and Bi's in Bi₂Se₃ by over half.", "The gradients are those of the magnetic state, whose order, uneven filling of the orbitals or slight distortion can give a site a gradient or an asymmetry that the structure's symmetry forbids. Where it makes a site's atoms differ, the largest is given. An NQR line leaves out the hyperfine field of that order, which would split it."], "caution": "Some of these results are doubtful; see the notes after them.", "values": {"sites": {"Sc1": {"Vzz_1e21_V_per_m2": -3.76, "asymmetry": 1.0, "isotope": "45Sc", "quadrupole_coupling_size_MHz": 20.0, "highest_NQR_line_MHz": 3.83}, "Sc2": {"Vzz_1e21_V_per_m2": 0.63, "asymmetry": 0.94, "isotope": "45Sc", "quadrupole_coupling_size_MHz": 3.36, "highest_NQR_line_MHz": 0.652}, "Sc3": {"Vzz_1e21_V_per_m2": -0.55, "asymmetry": 0.0, "isotope": "45Sc", "quadrupole_coupling_size_MHz": 2.91, "highest_NQR_line_MHz": 0.623}, "In": {"Vzz_1e21_V_per_m2": 9.58, "asymmetry": 0.34, "Vzz_axis": "along c", "isotope": "115In", "quadrupole_coupling_size_MHz": 179, "highest_NQR_line_MHz": 29.5}, "Te": {"Vzz_1e21_V_per_m2": 3.79, "asymmetry": 0.48}}}, "structure": {"cell": {"a": 8.456, "c": 5.984}, "sites": [["Sc", "3f", 0.2368, 0, 0], ["Sc", "3g", 0.76, 0, 0.5], ["Sc", "4h", "1/3", "2/3", 0.2488], ["In", "3f", 0.6097, 0, 0], ["Te", "3g", 0.389, 0, 0.5]], "relaxed_in": "r²SCAN", "starting_structure": "a calculated one from the Alexandria database"}, "ground_state": {"method": "r²SCAN", "program": "dft", "energy_above_hull_meV_per_atom": 35, "magnetic_order": "antiferromagnetic"}, "notes_on_the_results": {"notes": ["By Löwdin's projections, In's p orbital along the axis of Vzz holds 0.95 electrons, and the two across it 1.06 each on average. These counts move charge from anions to cations, so they compare only between sites with like neighbours, and to about 0.03 electron. In our tests an imbalance of under 0.2 electron followed the gradient poorly.", "At Sc1, Sc2, Sc3 and Te, a coarser mesh of k-points may change the gradient by up to a quarter, or by 0.04 × 10²¹ V/m² where it is small.", "Where the asymmetry is near 1, Vzz's sign and axis say little.", "The remaining notes are on the crystal's structure and ground state.", "DFT often gives a metal weak moments that the real one lacks, so this one's may not be real."]}, "run_times": {"this_property": ["r²SCAN single point with electric field gradients, 2 runs (16 atoms, spin-polarised): 91 s (324 k-points) and 2.0 min (704 k-points) on 16 vCPUs (AMD EPYC).", "r²SCAN single point (16 atoms, 324 k-points, spin-polarised): 90 s on 16 vCPUs (AMD EPYC).", "Together these used 81 vCPU-minutes."]}}